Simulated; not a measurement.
{"formula": "CoGeTe", "space_group": "Pbca", "property": "point defect", "of": {"defect": "O on Te's site"}, "method": {"name": "HSE06 supercell at one k-point, with the atoms held where r²SCAN left them after a search in PBEsol, and corrected for its size", "program": "VASP 6.6.1, with our DFT code for the band gap and the permittivities, and pydefect 0.10.1 for the correction"}, "notes": ["Charges from +2 to −2 were calculated, in a supercell of 96 atoms whose images lie 12.4 Å apart. There, at one mean-value k-point, away from Γ, VASP relaxed 19 defect structures with PBEsol, and then, with r²SCAN, the best at each charge that the defect held. A relaxation stops, often at its first step in the second functional, once it is predicted to gain under 4 meV more in the first or 8 meV in the second, and that gain is counted. One that runs out of steps may have up to 50 meV left. The size correction (after Kumagai and Oba) uses a static permittivity of 31 to 33 by axis, from our DFT code's perturbation theory with r²SCAN. That functional gives this crystal a direct gap of only 0.34 eV, so the permittivity is a rough one, from a coarse k-mesh that avoids the points of high symmetry.", "VASP then ran HSE06 on three of the defect's structures and on the perfect cell, with the atoms held. Those are the states that were stable in r²SCAN or might become so, and the hybrid hasn't tested any other charge. The valence-band top is the perfect cell's highest level, moved by r²SCAN's step from its k-point to the true top, and the gap of 0.8 eV is HSE06's by our DFT code. These values leave out spin–orbit coupling, which hardly changes the ground state's gap.", "An electron that might trap itself beside it wasn't sought."], "caution": "Some of these results are doubtful; see the notes after them.", "structure": {"cell": {"a": 6.168, "b": 6.208, "c": 11.128}, "sites": [["Co", "8c", 0, 0.1105, 0.1108], ["Ge", "8c", 0.1631, 0.2256, 0.9315], ["Te", "8c", 0.1184, 0.0093, 0.6755]], "relaxed_in": "r²SCAN", "starting_structure": "a calculated one from the Materials Project"}, "values": {"stable_charges": null, "transition_levels": null}, "ground_state": {"method": "r²SCAN", "program": "our DFT code", "energy_above_hull_meV_per_atom": 18, "magnetic_order": "none"}, "notes_on_the_results": {"notes": ["Its levels in HSE06 aren't settled, since not every run finished soundly.", "Counting from the valence-band top, the study from r²SCAN's energies, in the same gap, has (+1/0) at 0.06 eV; (0/−1) at 0.39 eV.", "These further numbers aren't settled. HSE06 has only a state at a charge of 0, and so no level.", "The remaining notes are on the crystal's structure and ground state.", "The ground state's band edges weren't searched for again with spin–orbit coupling, so its gap with that may be too wide.", "In r²SCAN, a gap as narrow as this crystal's is often half the real one, or less."], "on_the_method": {"known_error": "This sort of defect wasn't checked systematically, but donors' levels deeper than 0.1 eV were 0.3 eV from measured ones on average, and anion vacancies' 0.5 eV."}}, "run_times": {"this_property": ["Our DFT code, r²SCAN single point (24 atoms, 24 k-points): 14 s on 4 vCPUs (AMD EPYC).", "Our DFT code, HSE06 single point with band energies, 3 runs (24 atoms, 54 k-points): from 6.4 min (bands at 4 k-points) to 9.2 min (bands at 10 k-points) on 32 vCPUs (AMD EPYC), summing to 24 min.", "Our DFT code, HSE06 single point (24 atoms, 54 k-points): 3.9 min on 32 vCPUs (AMD EPYC).", "Our DFT code, r²SCAN single point with band energies (24 atoms, 75 k-points, bands at 4 k-points): 10 s on 16 vCPUs (AMD EPYC).", "Our DFT code, r²SCAN DFPT permittivity and Born charges with their ground state (24 atoms, 18 k-points): 14 min on 16 vCPUs (AMD EPYC).", "Our DFT code, r²SCAN DFPT Γ-point phonons with their ground state (24 atoms, 18 k-points): 1.7 h on 16 vCPUs (AMD EPYC).", "pydefect, finite-size charge corrections, 20 runs: 2 to 4 s each on 4 vCPUs, summing to 56 s.", "Its runs, timed or not, include those on the perfect crystal, and the semilocal search for the defect's structures."]}}